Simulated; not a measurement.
{"formula": "MnCoGe", "space_group": "P-62m", "property": "plasma frequency and Fermi velocity", "method": {"name": "r²SCAN", "program": "The DFT code and BoltzTraP2 26.3.1", "known_error": "In our tests on 28 metals, its plasma frequencies missed the measured ones by 13% in the median and were mostly too high, most of all in the magnets Fe and FeSn, at 1.7 and 2.6 times the measured."}, "notes": ["BoltzTraP2 interpolated the bands from 2320 irreducible k-points. The sums over the Fermi surface are at 300 K, without spin–orbit coupling. The plasma frequency is Drude's, unscreened. All electrons are taken to have one mean free path λ, which isn't calculated. Correlations that make electrons heavier are left out.", "These are the figures of the magnetic order that is given, and can change much with that order.", "The remaining notes are on the crystal's structure and ground state.", "r²SCAN can give a metal moments that are too large, or that the real one lacks, and can choose the wrong order.", "r²SCAN's large moments on Mn made several metals' volumes over 5% too large in our tests."], "structure": {"cell": {"a": 6.469, "c": 3.261}, "sites": [["Mn", "3f", 0.4007, 0, 0], ["Co", "3g", 0.74, 0, 0.5], ["Ge", "1a", 0, 0, 0], ["Ge", "2d", "1/3", "2/3", 0.5]], "relaxed_in": "r²SCAN", "starting_structure": "a calculated one from the Alexandria database"}, "values": {"plasma_frequency_eV": 3.37, "rms_fermi_velocity_1e5_m_per_s": 4.63, "resistivity_times_mean_free_path_1e-16_ohm_m2": 24.3, "lowest_plasma_frequency_eV": 3.15, "highest_plasma_frequency_eV": 3.78, "resistivity_times_mean_free_path_along_best_axis_1e-16_ohm_m2": 21.4, "resistivity_times_mean_free_path_along_worst_axis_1e-16_ohm_m2": 26.1, "spin_polarisation_of_current_percent": 90}, "ground_state": {"method": "r²SCAN", "program": "dft", "energy_above_hull_meV_per_atom": 0, "magnetic_order": "ferromagnetic"}, "notes_on_the_results": {"notes": ["The plasma frequency is 3.15 eV in the ab plane and 3.78 along c, with a root mean square of 3.37.", "The resistivity times λ is 26.1 × 10⁻¹⁶ Ω m² in the ab plane and 21.4 along c, with a harmonic mean of 24.3.", "The mean plasma frequency is 3.29 eV for the majority spin and 0.77 eV for the minority spin, which add in squares. In these sums the two spins have 0.22 and 0.05 states per eV and atom, with root-mean-square velocities of 5.00 and 2.45 × 10⁵ m/s. With one relaxation time, the current's spin polarisation is 90%, in favour of the majority spin."]}, "run_times": {"this_property": ["r²SCAN single point with band energies, 14 runs (9 atoms, 960 k-points, spin-polarised): from 23 s (bands at 64 k-points) to 48 s (bands at 320 k-points) on 16 vCPUs (AMD EPYC), summing to 9.7 min.", "BoltzTraP2, band interpolation and Boltzmann transport, 5 runs (9 atoms, 10 bands): from 26 s (64 irreducible k-points) to 93 s (2,320 irreducible k-points) on 4 vCPUs (AMD EPYC), summing to 3.5 min.", "Together these used 2.8 vCPU-hours."]}}